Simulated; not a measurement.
{"reaction": "RhI3 + SiH4 → RhHI2 + SiH3I", "what": "Exchange of I in rhodium triiodide with SiH4, giving the hydride and SiH3–I, in the gas", "about": "Each species is calculated as one uncharged molecule in vacuum, in its lowest form found, whatever its form in a real solid, liquid or vapour. Molecules are chosen to fill series, and some have never been made.", "series": ["Exchange of I in MI3 with SiH4, giving the hydride and SiH3–I, in the gas", "Exchange of X in RhX3 with SiH4, giving the hydride and SiH3–X, in the gas", "Exchange of I in RhI3 with a co-reactant, in the gas"], "method": {"program": "The DFT code, in Gaussian basis sets, with all electrons and scalar relativity (X2C).", "structures": "Shapes, conformers and spins were searched with the learned potential OrbMol-v2. The lowest few of each spin were then relaxed in PBE0-D3(BJ), which also gave the harmonic vibrations. That used x2c-TZVPPall on C and H, and the energies' basis on other atoms.", "energies": "Single points on those structures, each with a search for lower electronic states, in x2c-TZVPPall (quadruple zeta from K on) with added diffuse functions, and with no counterpoise correction. Open shells are unrestricted, and so is a singlet where that lowers it. Each species has the spin that is lowest in ωB97M-V, which is the main method. ωB97M(2) is a double hybrid. Its second-order term can fail badly for a partly filled d shell, above all in the first row.", "CCSD(T)": "On restricted Hartree–Fock orbitals, in x2c-TZVPPall, plus MP2's change on going to x2c-QZVPPall with added diffuse functions. Hf to Hg instead have cc-pwCVTZ-PP and cc-pwCVQZ-PP, with core potentials. The valence is correlated, with any shells just under it, and the rest is frozen. It isn't extrapolated to a complete basis.", "thermal_terms": "An ideal gas at 1 bar, of rigid rotors with PBE0-D3(BJ)'s unscaled harmonic vibrations. The entropy of modes under about 100 cm⁻¹ is damped by Grimme's formula. Only one conformer counts, so entropies and free energies of floppy molecules are rough. All the methods share these terms, and the spin–orbit shift.", "charges_and_bond_orders": "Intrinsic charges and spin populations come from the DFT code's own form of intrinsic atomic orbitals, and bond orders are Wiberg–Mayer indices in similar orbitals.", "spin_orbit_coupling": "Its shift is that of self-consistent two-component PBE0, in a triple-zeta basis with spin–orbit core potentials on heavy atoms. A light degenerate radical has its first-order lowering instead, and a free F, Cl or Br atom has its hydride's shift plus that lowering (an atom's from the DFT code's built-in PBE atom)."}, "check_against_measurements": "This reaction counts as unchecked, as the check had too few cases like it. On 30 measured exchange enthalpies (nearly all the mean, per ligand, of replacing all of a centre's halides, methyls or hydrides with HF or water), ωB97M-V is off by a mean of 5 kJ/mol (11%), and passes the marks that were set beforehand.", "check_of_the_search": "Of 139 random reactions that were searched again, with 2.5 times the effort and other random starts, 0 of 263 species and 2 of 32 saddles came out over 4 kJ/mol lower. The largest fall in a barrier was 41 kJ/mol (13%). The reaction enthalpies moved by a mean of 0.1 kJ/mol (0.04%). That leaves out 1 whose repeat hadn't ended.", "doubts": ["Some of these results are doubtful; see the notes after them."], "products_less_reactants": {"enthalpy_at_298_K_kJ_per_mol": {"ωB97M-V": -22.3, "PBE0-D3(BJ)": -13.4, "r²SCAN-D4": -2.7, "ωB97M(2)": 1.4, "CCSD(T)": -12.3}, "agreement": "The 5 values leave its sign open, as at least one is within 4 kJ/mol of zero. They span 24 kJ/mol, or 106% of ωB97M-V's.", "its_parts_kJ_per_mol": {"ωB97M-V electronic energy": -24.2, "spin–orbit shift": 2.4, "PBE0-D3(BJ) zero-point energy": 2.4, "heating to 298 K": -2.9}, "PBE0-D3(BJ)_entropy_at_298_K_J_per_mol_K": 30, "ωB97M-V_Gibbs_energy_at_1_bar_kJ_per_mol": {"298 K": -31, "500 K": -39, "700 K": -48}, "D3(BJ)_dispersion's_part_of_PBE0's_value_kJ_per_mol": 4.2}, "barrier": {"path": "One step, in the reactant's spin, in which one molecule of silane passes a hydrogen to the centre and takes the ligand, through a four-membered ring. No other mechanism was searched, and one may be faster. Oxidative addition followed by reductive elimination, a common path on a centre with d electrons to spare, wasn't searched.", "no_result": "In 48 tries the learned potential OrbMol-v2 found no saddle point that joins these reactants and products. That doesn't show that there is none."}, "species": [{"species": "RhI3", "name": "rhodium triiodide", "formula": "I3Rh", "spin": "singlet", "spins_tried": ["singlet", "triplet", "quintet"], "electronic_energies_of_other_low_spins_over_this_one_kJ_per_mol": {"triplet": {"ωB97M-V": 32.4, "PBE0-D3(BJ)": 11.5, "r²SCAN-D4": 0.3, "ωB97M(2)": 37.9}, "quintet": {"ωB97M-V": 56.3, "PBE0-D3(BJ)": 27.5, "r²SCAN-D4": 8.3, "ωB97M(2)": 59.8}}, "starts_relaxed": {"by the learned potential": 54, "by DFT, until clearly higher": 15}, "in_PBE0-D3(BJ)": {"bonds_to_the_centre": [{"ligand": "I", "count": 3, "distances_Å": {"Rh–I": 2.46}, "bond_order": 0.93, "relaxed_force_constant_N_per_m": 204, "ligand's_intrinsic_charge_e": -0.11}], "angles_degrees": {"I–Rh–I": [102]}, "centre's_charge_e": {"intrinsic": 0.32, "Bader": 0.25}, "dipole_moment_D": 1.09, "highest_filled_level_eV": -7.19, "orbital_gap_eV": 2.91, "zero_point_energy_kJ_per_mol": 5.4, "entropy_at_298_K_J_per_mol_K": 381, "strongest_harmonic_infrared_bands_[cm⁻¹,km/mol]": [[226, 2], [256, 15]], "atoms_Å": "Rh 0.000 0.000 0.000; I 0.325 -2.290 -0.839; I -2.269 0.502 -0.807; I 1.379 1.299 -1.570"}}, {"species": "SiH4", "name": "silane", "formula": "H4Si", "smiles": "[SiH4]", "spin": "singlet"}, {"species": "RhHI2", "name": "hydridodiiodorhodium", "formula": "HI2Rh", "spin": "singlet", "spins_tried": ["singlet", "triplet", "quintet"], "electronic_energies_of_other_low_spins_over_this_one_kJ_per_mol": {"triplet": {"ωB97M-V": 20.7, "PBE0-D3(BJ)": 4.2, "r²SCAN-D4": -5.6, "ωB97M(2)": 24.2}}, "starts_relaxed": {"by the learned potential": 42, "by DFT, until clearly higher": 15}, "in_PBE0-D3(BJ)": {"bonds_to_the_centre": [{"ligand": "H", "count": 1, "distances_Å": {"Rh–H": 1.497}, "bond_order": 0.83, "relaxed_force_constant_N_per_m": 312, "ligand's_intrinsic_charge_e": 0.02}, {"ligand": "I", "count": 2, "distances_Å": {"Rh–I": 2.458}, "bond_order": 0.94, "relaxed_force_constant_N_per_m": 208, "ligand's_intrinsic_charge_e": -0.15}], "angles_degrees": {"H–Rh–I": [89], "I–Rh–I": [101]}, "centre's_charge_e": {"intrinsic": 0.27, "Bader": 0.22}, "dipole_moment_D": 2.08, "highest_filled_level_eV": -6.95, "orbital_gap_eV": 2.89, "zero_point_energy_kJ_per_mol": 22.9, "entropy_at_298_K_J_per_mol_K": 345, "strongest_harmonic_infrared_bands_[cm⁻¹,km/mol]": [[240, 4], [256, 6], [465, 11], [2306, 13]], "atoms_Å": "Rh 0.000 0.000 0.000; H 0.472 0.138 -1.414; I 2.002 -1.343 0.479; I -1.576 -1.729 -0.755"}}, {"species": "SiH3I", "name": "iodosilane", "formula": "H3ISi", "spin": "singlet", "starts_relaxed": {"by the learned potential": 16, "by DFT, until clearly higher": 3}, "in_PBE0-D3(BJ)": {"bonds_to_the_centre": [{"ligand": "H", "count": 3, "distances_Å": {"Si–H": 1.48}, "bond_order": 0.94, "relaxed_force_constant_N_per_m": 289, "ligand's_intrinsic_charge_e": -0.11}, {"ligand": "I", "count": 1, "distances_Å": {"Si–I": 2.44}, "bond_order": 1.01, "relaxed_force_constant_N_per_m": 189, "ligand's_intrinsic_charge_e": -0.18}], "angles_degrees": {"H–Si–H": [110], "H–Si–I": [108]}, "centre's_charge_e": {"intrinsic": 0.5, "Bader": 2.59}, "dipole_moment_D": 1.17, "highest_filled_level_eV": -7.75, "orbital_gap_eV": 6.81, "zero_point_energy_kJ_per_mol": 66.1, "entropy_at_298_K_J_per_mol_K": 271, "strongest_harmonic_infrared_bands_[cm⁻¹,km/mol]": [[364, 26], [898, 351], [939, 84], [2236, 64], [2254, 135]], "atoms_Å": "Si 0.000 0.000 0.000; H -0.075 -1.368 -0.560; H -1.355 0.510 0.305; H 0.696 0.907 -0.940; I 1.277 -0.087 2.078"}}], "notes_on_the_results": {"doubts": ["The methods disagree on the spin of RhHI2: the triplet is lower in r²SCAN-D4. Every value is for the singlet."]}, "run_times": ["search over shapes, conformers and spins, with the learned potential OrbMol-v2, 4 runs (4 to 5 atoms): 10 to 30 s each on 4 vCPUs (AMD EPYC).", "PBE0-D3(BJ) relaxations and vibrations, in the DFT code, 4 runs (4 to 5 atoms): 10 to 13,596 s each on 4 vCPUs (AMD EPYC).", "single points in four functionals, with PBE0's charges and bond orders, in the DFT code, 7 runs (4 to 5 atoms): 12 to 969 s each on 4 vCPUs (AMD EPYC).", "PBE0 single points without and with spin–orbit coupling, in the DFT code, 4 runs (4 to 5 atoms): 2 to 63 s each on 4 vCPUs (AMD EPYC).", "CCSD(T) in a triple-zeta basis, and MP2 in a quadruple-zeta one, in the DFT code (4 atoms): 165 s on 16 vCPUs (AMD EPYC).", "CCSD(T) in a triple-zeta basis, and MP2 in a quadruple-zeta one, in the DFT code (5 atoms): 5 s on 4 vCPUs (AMD EPYC).", "CCSD(T) in a triple-zeta basis, and MP2 in a quadruple-zeta one, in the DFT code, 2 runs (4 to 5 atoms): 5 to 65 s each on 8 vCPUs (AMD EPYC).", "search for the saddle point, with the learned potential OrbMol-v2 (9 atoms): 336 s on 4 vCPUs (AMD EPYC)."]}